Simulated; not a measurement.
{"formula": "YScMn2Ge2C", "space_group": "Cm", "property": "magnetocrystalline anisotropy and orbital moments", "method": {"name": "r²SCAN with spin–orbit coupling, in the projected form, by second variation, summed by tetrahedra, without the spins' canting", "program": "dft", "known_error": "On 20 ferromagnetic metals in our tests, given their measured structures and orders, it had the measured easy direction for 16 and the anisotropy constant within a factor of two for 10, but another order can reverse its sign. r²SCAN has no unique form for spins that can tilt. On 60 random magnets with small cells, in the DFT code but with smearing, older PAW data and coarser k-meshes, the spin–orbit part in its multicollinear form, which we trust less, differed from the projected form's by a median of 21%, and had the other sign for 6."}, "notes": ["The anisotropy is for 0 K, and includes the dipolar energy. We haven't tested the orbital moments against measurements.", "The remaining notes are on the crystal's structure and ground state.", "r²SCAN can give a metal moments that are too large, or that the real one lacks, and can choose the wrong order."], "structure": {"cell": {"a": 10.805, "b": 3.771, "c": 6.937, "beta": 126.14}, "sites": [["Y", "2a", 0, 0, 0], ["Sc", "2a", 0.1273, 0, 0.5612], ["Mn", "2a", 0.3659, 0, 0.2062], ["Mn", "2a", 0.7651, 0, 0.366], ["Ge", "2a", 0.4193, 0, 0.6119], ["Ge", "2a", 0.7067, 0, 0.9458], ["C", "2a", 0.5689, 0, 0.2979]], "relaxed_in": "r²SCAN", "starting_structure": "a calculated one from the Open Quantum Materials Database"}, "values": {"anisotropy_constant_MJ_per_m3": 0.092, "anisotropy_energy_meV_per_magnetic_atom": 0.033, "easy_axis": "b", "hard_axis": "[1 0 0.41]", "direction_is_clear_of_the_k_point_error": true, "orbital_moments_μB": {"spins along b": {"Mn1": 0.008, "Mn2": 0.008}, "spins along [104]": {"Mn1": 0.008, "Mn2": 0.006}}}, "ground_state": {"method": "r²SCAN", "program": "dft", "energy_above_hull_meV_per_atom": 31, "magnetic_order": "ferrimagnetic"}, "notes_on_the_results": {"notes": ["In the calculated order, spins are opposed in all of the Mn1–Mn2 pairs at 2.72 Å and in all at 3.77 Å. An element's sites are numbered as they come in the structure. The real crystal's pattern can be another.", "Spin–orbit coupling is added to the collinear state by second variation. In r²SCAN the spin moments within atomic spheres are Mn1 2.62, Mn2 −2.56, Ge1 0.03, Ge2 −0.03 μB.", "The easiest direction is b. Spins along [104] cost 0.0328 meV per magnetic atom more, and along [1 0 0.41], the hardest, 0.1249. The barrier between the first two is K = 0.092 MJ/m³, to within about 0.031 from the k-points and how they are summed.", "In meV per magnetic atom, the energy along [104] less that along b is made of +0.0283 from spin–orbit coupling in second variation with smearing, +0.0037 from removing the smearing and +0.0007 from the dipolar fields between the atoms (without a sample's shape). Half the change in each element's spin–orbit energy is Y −0.0004, Sc −0.0009, Mn −0.0006, Ge +0.0282, C −0.0004. That splits what two elements cause together equally between them, and would add up to the first part if second order were exact.", "Orbital moments are means over a site's atoms, projected on orthogonalised (Löwdin) atomic orbitals, in second variation, and positive where parallel to the atom's spin.", "The dipolar part is summed over the spin density of the run without spin–orbit coupling. It leaves out each atom's field on itself, taking an atom to be all the points that lie nearest to it. With touching spheres as the atoms, it would be +0.0025 meV per magnetic atom, in place of +0.0007.", "In its projected form, r²SCAN sees the spin density only along the direction that is being tested, so a tilt of the spins away from that direction has no exchange field. Symmetry lets the spins cant when they lie along some of these directions. The projected form leaves out the energy of that canting, which can exceed the whole anisotropy, and reverse its sign.", "The finest k-mesh has 2,880 points. The directions' energies are summed on it by tetrahedra, which have no smearing but converge more slowly with the k-mesh. The density, the spin and orbital moments and the elements' shares have a Gaussian smearing of 0.1 eV. The PAW data and the cutoff, of 528 eV, are the defaults of the DFT code."]}, "run_times": {"this_property": ["r²SCAN single point (7 atoms, 360 k-points, spin-polarised): 35 s on 4 vCPUs (Intel Xeon).", "NumPy and SciPy, dipolar sum over the spin density: 2 s on 4 vCPUs (Intel Xeon).", "r²SCAN single point with force-theorem magnetic anisotropy, continued from the converged state (7 atoms, 360 k-points, 2,880-point k-mesh for the non-self-consistent bands, spin-polarised): 5.9 min on 4 vCPUs (Intel Xeon).", "Together these used 26 vCPU-minutes."]}}